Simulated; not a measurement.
{"title": "Selective deposition: the packing of a layer of hexyne [3-hexyne] on hydroxylated monoclinic ZrO₂(-111), with 4.5 bridging OH per nm²", "series": [{"series": "Selective deposition: a layer of hexyne [3-hexyne] on each surface", "what_changes": "the surface"}, {"series": "Selective deposition: a layer of each inhibitor on hydroxylated monoclinic ZrO₂(-111), with 4.5 bridging OH per nm²", "what_changes": "the inhibitor"}], "layer": "a layer of C₆H₁₁ from hexyne, held by C–O and C–Zr bonds, in place of some of the face's H", "equation": "hexyne + H* → C₆H₁₁*", "notation": "A star marks what is bound to the surface.", "method": {"slab": "The slab was cut from the bulk crystal, with 3 trilayers, of which the lowest is held. Water was split on it, at places that were sought with the learned potential PET-MAD and ranked in r²SCAN+rVV10. Its back has the same ending, which is held too. For this record DFT relaxed all but the 45 held atoms of the slab's 126 (Zr₃₆H₁₂O₇₈), in a periodic cell of 11.97 by 12.18 Å at 114° (1.33 nm²) that is 30 Å high.", "dft": "Plane-wave PAW DFT, with a cutoff of 540 eV (around which the plane waves fade out), the Γ point alone, Gaussian smearing of 0.01 eV and a dipole correction. Each gas is one molecule in a box, at the same cutoff. Structures were converged on r²SCAN+rVV10's own forces, nearly always to 0.04 eV/Å, and to 0.1 unless a doubt says otherwise, by our optimiser, in which a learned potential only chooses the next point. Each energy is then a single point with a search for lower electronic states, magnetic ones included. The values in HSE06-D3(BJ), optB88-vdW, rev-vdW-DF2 and ωB97M-V are such single points on r²SCAN+rVV10's structures, and not those methods' own minima or saddles.", "form": "Its form is the product of a first reaction on the clean face: addition of the face's O–H across its C≡C bond. Our rule on r²SCAN+rVV10's rates picked it as the likeliest to last, of the forms that were calculated.", "search": "Molecules were added one at a time, from 405 starts in all, which the potential PET-MAD (PET-MAD-S 1.6, learned from r²SCAN without spin), with D3(BJ) added, relaxed and ranked. In that search each took the lowest site that was left, and the earlier ones kept theirs, though DFT may have preferred other sites at each coverage. The best were also annealed from 450 K with a second learned potential. At each listed coverage DFT took a few steps from the best few of each search, and relaxed the lowest. A lower packing may exist.", "lower_forms": "In r²SCAN+rVV10, the search for a precursor's reactions on this layer found the cell with 3 molecules 0.07 eV lower and the layer with a hole 0.20 eV lower. In r²SCAN+rVV10, the search for a molecule's loss from this layer found the cell with 4 molecules 0.05 eV lower. DFT relaxed each such form, in which molecules or protons have moved. The energies below are the lowest forms', but the structures, their other properties and the run times are the first search's."}, "known_errors": ["This method's transition states missed our check against measurements: r²SCAN+rVV10 put 18 of 19, mostly of small molecules on silicon and metals, lower against the gas than experiments do, and was off by 0.38 eV on average (76% of their mean size, or 3.7 decades in a rate at 250 °C), and rev-vdW-DF2 by 0.30 eV (59%). A second check judged r²SCAN+rVV10's mean errors by pass marks that we fixed beforehand. Its measurements are mostly of small molecules, and its desorptions mostly of weakly bound ones, near 200 K. The 55 free-energy barriers to desorption from metals were 22% off, mostly too high, which passes, but is no better than guessing one value for all (rev-vdW-DF2 was 30% off, mostly too low, and misses). Without Au and Ag r²SCAN+rVV10's error is 32%, which would miss. The 31 on bare oxides and graphite were 18% off, which passes (rev-vdW-DF2 was 29% off, and misses). The 20 prefactors of desorption were 1.5 decades off, mostly too high, which only just passes, but is no better than guessing one value for all. The 16 free-energy barriers to a first reaction on metals were 26% off, mostly too low, which misses (rev-vdW-DF2 was 26% off, mostly too low, and misses). The 14 free-energy barriers to a layer's decomposition on metals were 51% off, mostly too high, which misses, and is no better than guessing one value for all (rev-vdW-DF2 was 50% off, and misses). The worst was four times too high, in a perfect layer that left its fragments no free site, and 3 more layers gave no value. The 10 chances that a precursor reacts at a collision were 4.2 decades off, too high in 8, which misses, and is no better than guessing one value for all (rev-vdW-DF2 was 4.0 decades off, too high in 8, and misses). About half of those references are our estimates from the dose that saturates a face, whereas the calculation is for its best site. The 12 chances that H₂ or CH₄ reacts at a collision with a metal were 1.6 decades off, too high in 12, which passes (rev-vdW-DF2 was 1.0 decades off, too high in 10, and passes). The 43 full layers' densities were 27% off, which misses. On metals the outcome was right for 42 of 43 molecules that react on heating, and 18 of 27 that leave whole, which misses. Another 5 of its slowest cases hadn't ended. No rate was checked for a precursor of Mo, Ru or Hf, on a native oxide, or for any precursor on a layer.", "Of 30 random early layers that were searched again, twice as hard and from another seed, 28 (nine on conductors) were compared in r²SCAN+rVV10, as the other two had since been given another form. The full layer's count changed in 10 (36%), by one molecule in seven and by two in three, so its density is rough. At the same coverage the mean energy of adding moved by 0.05 eV on average (4% of its mean size), either way. The first molecule's moved by over 0.1 eV in five, and by 0.69 eV (32%) at most.", "Every OH bridges two Zr, whereas half of those on the like face of HfO₂ are terminal, so the two differ in their sites as well as their cation.", "Every molecule takes one form, that of the first on the clean face, and counts only if it lies about as close to the face as that. Later reactions, such as further bonds to the face or cross-links, are left out, as are the barriers to adding each molecule. The cell holds a whole number of molecules, so the density comes in steps of 0.75 per nm². A real layer has disorder and gaps that so small a cell can't show.", "Energies are electronic ones, extrapolated to no smearing, with no zero-point, thermal or entropy terms and no spin–orbit coupling. They hold for this slab and coverage, and the slab's size wasn't varied for this case.", "These are calculated steps on ideal slabs, and no forecast of whether or where a film grows, even where the methods agree. A rule that we built on such steps called 22 of 50 published cases of selective deposition rightly (44%), where always saying “no selectivity” gets 25."], "doubts": ["Some of these results are doubtful; see the notes after them."], "coverages": {"about": "An energy of adding is the equation's, for each molecule that was added since the row before, and is negative where that is favourable. Heights are those of each molecule's top atom above the clean face's four highest heavy atoms. The hidden share and the widest opening (a circle's diameter) are of the molecules' van der Waals spheres, seen from straight above. The spacing is the mean distance to the nearest molecule's foot. Charges are Bader's, for each molecule's largest fragment. All but the energies are r²SCAN+rVV10's.", "in_order": [{"molecules": 0, "per_nm2": 0.0, "protons_on_the_face": {"O–H": 6}, "dipole_e_Å": -0.01, "levels_from_the_vacuum_eV": {"highest_filled": -6.53, "lowest_empty": -2.09}}, {"molecules": 1, "per_nm2": 0.8, "energy_of_adding_eV": {"r²SCAN+rVV10": -1.97, "rev-vdW-DF2": -1.78, "optB88-vdW": -1.91, "HSE06-D3(BJ)": -2.11, "ωB97M-V": -1.86}, "bonds_to_the_face": {"C–Zr": {"for_each_molecule": 1.0, "mean_Å": 2.8}, "C–O": {"for_each_molecule": 1.0, "mean_Å": 1.32}}, "heights_Å": [3.9], "spacing_Å": 12.0, "hidden_share": 0.26, "widest_opening_Å": 7.5, "charge_e": 0.6, "protons_on_the_face": {"O–H": 5}, "dipole_e_Å": 0.1, "levels_from_the_vacuum_eV": {"highest_filled": -5.37, "lowest_empty": -1.96}}, {"molecules": 2, "per_nm2": 1.5, "bonds_to_the_face": {"C–Zr": {"for_each_molecule": 1.0, "mean_Å": 2.79}, "C–O": {"for_each_molecule": 1.0, "mean_Å": 1.32}}, "heights_Å": [3.6, 3.8], "spacing_Å": 6.9, "hidden_share": 0.54, "widest_opening_Å": 6.7, "charge_e": 0.6, "protons_on_the_face": {"O–H": 4}, "dipole_e_Å": 0.19, "levels_from_the_vacuum_eV": {"highest_filled": -5.26, "lowest_empty": -1.84}}, {"molecules": 3, "per_nm2": 2.3, "bonds_to_the_face": {"C–Zr": {"for_each_molecule": 1.3, "mean_Å": 2.7}, "C–O": {"for_each_molecule": 1.0, "mean_Å": 1.32}}, "heights_Å": [3.6, 4.0, 4.5], "spacing_Å": 5.4, "hidden_share": 0.76, "widest_opening_Å": 2.9, "charge_e": 0.61, "protons_on_the_face": {"O–H": 3}, "dipole_e_Å": 0.34, "levels_from_the_vacuum_eV": {"highest_filled": -5.19, "lowest_empty": -1.65}}, {"molecules": 4, "per_nm2": 3.0, "is": "the full layer", "bonds_to_the_face": {"C–Zr": {"for_each_molecule": 1.0, "mean_Å": 2.7}, "C–O": {"for_each_molecule": 1.0, "mean_Å": 1.33}}, "heights_Å": [3.9, 4.0, 4.2, 4.4], "spacing_Å": 4.9, "hidden_share": 0.93, "widest_opening_Å": 1.7, "charge_e": 0.61, "protons_on_the_face": {"O–H": 2}, "dipole_e_Å": 0.25, "levels_from_the_vacuum_eV": {"highest_filled": -4.81, "lowest_empty": -1.77}}, {"molecules": 5, "per_nm2": 3.8, "is": "one more than the full layer", "bonds_to_the_face": {"C–O": {"for_each_molecule": 1.0, "mean_Å": 1.34}, "C–Zr": {"for_each_molecule": 0.6, "mean_Å": 2.72}}, "heights_Å": [4.6, 4.6, 5.2, 5.4, 5.9], "spacing_Å": 4.4, "hidden_share": 0.99, "widest_opening_Å": 0.3, "charge_e": 0.6, "protons_on_the_face": {"O–H": 1}, "dipole_e_Å": 0.13, "levels_from_the_vacuum_eV": {"highest_filled": -4.69, "lowest_empty": -1.92}}]}, "full_layer": {"criterion": "By our own criterion the layer is full once further molecules would each gain over 0.5 eV less than the first, on average. That is the least limit that we use.", "molecules": 4, "per_nm2": 3.0, "count_by_each_method_among_the_listed_coverages": {"r²SCAN+rVV10": 4, "rev-vdW-DF2": 4, "optB88-vdW": 4, "HSE06-D3(BJ)": 4, "ωB97M-V": 4}}, "values": [{"quantity": "the energy of adding the first molecule", "eV": {"r²SCAN+rVV10": -1.97, "rev-vdW-DF2": -1.78, "optB88-vdW": -1.91, "HSE06-D3(BJ)": -2.11, "ωB97M-V": -1.86}, "agreement": "The slab's 5 methods with dispersion agree on the sign, and span 0.33 eV, or 17% of r²SCAN+rVV10's value."}, {"quantity": "the mean energy of adding a molecule, up to the full layer", "eV": {"r²SCAN+rVV10": -1.96, "rev-vdW-DF2": -1.79, "optB88-vdW": -1.97, "HSE06-D3(BJ)": -2.08, "ωB97M-V": -1.91}, "agreement": "The slab's 5 methods with dispersion agree on the sign, and span 0.29 eV, or 15% of r²SCAN+rVV10's value."}], "structure": {"about": "The full layer as r²SCAN+rVV10 relaxed it, in Å, without the hydrogens on carbon. The vacuum lies along +z.", "cell_in_the_plane": [[11.97, 0.0], [-4.98, 11.11]], "molecules": ["C 0.33 12.14 19.01; C -0.38 10.85 18.60; C -1.29 11.09 17.43; C -2.40 10.37 17.11; C -2.92 9.21 17.90; C -4.22 9.59 18.61", "C 9.81 4.76 19.27; C 10.35 3.93 18.10; C 9.25 3.44 17.20; C 8.84 2.14 17.10; C 9.60 1.00 17.72; C 9.37 0.88 19.23", "C 1.42 2.02 19.40; C 1.70 3.52 19.42; C 2.01 4.07 18.06; C 1.69 5.30 17.59; C 0.94 6.34 18.39; C -0.01 7.19 17.56", "C 4.57 8.06 19.54; C 4.22 7.37 18.22; C 5.36 7.31 17.25; C 6.00 6.18 16.84; C 5.75 4.81 17.41; C 6.12 4.71 18.89"], "atoms_of_the_face_that_they_are_bonded_to": "Zr -1.27 3.59 14.73; Zr 5.06 7.31 14.69; Zr -0.64 10.98 14.78; O 6.83 6.30 15.79; O -3.16 10.69 16.06; O 7.74 1.82 16.44; O 2.08 5.71 16.39"}, "notes_on_the_results": {"doubts": ["By r²SCAN+rVV10 this form wouldn't be taken up in 100 s at 100 Pa and then stay for a second, between 100 and 300 °C, so the layer may not form.", "Its first molecule's energy is -1.97 eV in r²SCAN+rVV10, where the separate calculation of its reactions on the clean face gave -1.25, at another site or in another pose or cell."]}, "run_times": ["search for a layer's packing with the learned potential PET-MAD and D3(BJ), 6 runs (143 to 228 atoms): 344 to 1,178 s each on 32 vCPUs (AMD EPYC, Intel Xeon).", "r²SCAN+rVV10 relaxation, with the learned potential PET-MAD choosing the steps, 3 runs (126 to 174 atoms): 24 to 133 s each on 16 vCPUs (AMD EPYC, Intel Xeon).", "r²SCAN+rVV10 single point, with a search for lower electronic states, 8 runs (126 to 206 atoms): 88 to 235 s each on 16 vCPUs (AMD EPYC, Intel Xeon).", "anneals by molecular dynamics, and relaxations with a learned potential, and not DFT, 5 runs (142 to 206 atoms): 124 to 181 s each on one shared H100.", "r²SCAN+rVV10 start of a relaxation, with the learned potential PET-MAD choosing the steps, 25 runs (142 to 206 atoms): 49 to 210 s each on 16 vCPUs (AMD EPYC, Intel Xeon).", "r²SCAN+rVV10 relaxation of a molecule in the DFT code, with the learned potential PET-MAD choosing the steps (16 atoms): 64 s on 8 vCPUs (AMD EPYC).", "r²SCAN+rVV10 single point of a molecule in the DFT code, with a search for lower electronic states (16 atoms): 82 s on 8 vCPUs (AMD EPYC).", "search for a layer's weakest molecule with the learned potential PET-MAD and D3(BJ) (194 atoms): 154 s on 16 vCPUs (AMD EPYC).", "rev-vdW-DF2 single point, with a search for lower electronic states, 7 runs (126 to 206 atoms): 48 to 127 s each on 16 vCPUs (AMD EPYC, Intel Xeon).", "optB88-vdW single point, with a search for lower electronic states, 7 runs (126 to 206 atoms): 42 to 156 s each on 16 vCPUs (AMD EPYC, Intel Xeon).", "HSE06-D3(BJ) single point, with a search for lower electronic states (126 atoms): 17 s on one H200.", "ωB97M-V single point, with a search for lower electronic states (126 atoms): 49 s on one H200.", "HSE06-D3(BJ) single point, with a search for lower electronic states, 6 runs (142 to 206 atoms): 20 to 22 s each on one H100.", "ωB97M-V single point, with a search for lower electronic states, 6 runs (142 to 206 atoms): 45 to 50 s each on one H100.", "rev-vdW-DF2 single point of a molecule in the DFT code, with a search for lower electronic states (16 atoms): 60 s on 8 vCPUs (AMD EPYC).", "optB88-vdW single point of a molecule in the DFT code, with a search for lower electronic states (16 atoms): 50 s on 8 vCPUs (AMD EPYC).", "HSE06-D3(BJ) single point of a molecule in the DFT code, with a search for lower electronic states (16 atoms): 47 s on 8 vCPUs (AMD EPYC).", "ωB97M-V single point of a molecule in the DFT code, with a search for lower electronic states (16 atoms): 217 s on 8 vCPUs (AMD EPYC)."]}